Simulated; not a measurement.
{"formula": "K8TiP4", "space_group": "Fd-3m", "property": "refractive index and optical absorption", "method": {"name": "r²SCAN+rVV10 by independent particles, moved to HSE06's gap, without excitons, local fields, phonons or spin–orbit coupling", "program": "dft", "known_error": "In our tests on 54 crystals with direct gaps over 1.2 eV, it missed the refractive index measured below the gap by 3% on average, while Abbe numbers were about a quarter too high, and absorption near the edge was often only half the measured."}, "notes": ["The onsets share the error of HSE06's gap. In our tests on 150 semiconductors to which it gave 1 to 4 eV, HSE06 missed the measured gap by 0.3 eV on average, and was up to about 1 eV too narrow in ionic ones."], "caution": "Some of these results are doubtful; see the notes after them.", "values": {"refractive_index_at_long_wavelengths": 2.35, "electronic_permittivity": 5.53, "refractive_index_at_589_nm": 2.9, "abbe_number": null, "onset_of_direct_absorption_at_1_per_μm_eV": 1.64, "onset_above_band_gap_eV": 0.38, "onset_of_direct_absorption_at_10_per_μm_eV": 2.06, "direct_absorption_at_589_nm_per_μm": 12, "efficiency_of_an_ideal_solar_cell_0.5_μm_thick_by_direct_absorption_percent": 21.7}, "structure": {"origin_choice": 2, "cell": {"a": 14.887}, "sites": [["K", "16c", 0, 0, 0], ["K", "48f", 0.4023, 0.125, 0.125], ["Ti", "8a", 0.125, 0.125, 0.125], ["P", "32e", 0.2208, 0.2208, 0.2208]], "relaxed_in": "r²SCAN+rVV10", "starting_structure": "a guess, made by putting other elements into another crystal's structure, and relaxing or resizing it with learned potentials"}, "ground_state": {"method": "r²SCAN+rVV10", "program": "dft", "energy_above_hull_meV_per_atom": 0, "magnetic_order": "none"}, "notes_on_the_results": {"notes": ["Every transition is moved up by 0.45 eV, which makes the least direct gap 1.26 eV, as in HSE06. That is also its band gap.", "The transition across r²SCAN+rVV10's least direct gap, at Γ, is forbidden or nearly so: its Kane energy 2|p|²/m is under 0.01 eV. The first transition at that point whose mean Kane energy is 1 eV or more lies 0.83 eV higher.", "Direct absorption that is under 1 per μm, but can still matter in a thick piece, begins at the least direct gap of 1.26 eV.", "Up to 8 eV, the mean ε₂, smoothed by 0.1 eV, has peaks of 7.7 at 2.7 eV, 7.6 at 3.4 eV, 4.1 at 4.3 eV and 6.5 at 5.0 eV.", "Light of 589 nm lies above the direct gap, so the index there is the real part of a complex one, which we haven't tested and which can change fast with the wavelength. The index rises by 0.2934 from 656 to 486 nm, for an Abbe number of 6.4, which doesn't count, since the crystal absorbs at or near those wavelengths.", "Sunlight (AM1.5G) offers 37.1 mA/cm² above the band gap of 1.26 eV, of which a film 500 nm thick on a mirror, with no reflection at its front, absorbs 24.7. With only the radiative loss of a perfect absorber with that gap, a film's efficiency would be 21.7%.", "The remaining notes are on the crystal's structure and ground state.", "At its size, the gap in r²SCAN+rVV10 is typically 20 to 40% too narrow, by our tests, and can be under half the real one."]}, "run_times": {"this_property": ["HSE06 single point with band energies (26 atoms, 3×3×3 k-mesh, bands at 3 k-points): 47 s on 32 vCPUs (Intel Xeon).", "r²SCAN+rVV10 single point with independent-particle optics (26 atoms, 4×4×4 k-mesh, 257 bands, k·p interpolation between the k-points): 43 s on 16 vCPUs (Intel Xeon).", "r²SCAN+rVV10 single point with independent-particle optics (26 atoms, 4×4×4 k-mesh, 1 k-point for the optics, 52 empty bands): 12 s on 16 vCPUs (AMD EPYC).", "Together these used 40 vCPU-minutes."]}}